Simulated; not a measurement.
{"formula": "Au7Ga2", "space_group": "P-62m", "property": "Mössbauer parameters", "of": {"nucleus": "197Au"}, "method": {"name": "r²SCAN", "program": "dft", "known_error": "Those of linear gold(I) were 11 to 38% too small, and those of square-planar gold(III) up to 1.9 mm/s off, most of all where the measured one is near zero."}, "notes": ["Spin–orbit coupling is left out, which can move the gradients at and beside Au. In our tests it moved some heavy elements' by next to nothing, and Bi's in Bi₂Se₃ by over half.", "Where the asymmetry is near 1, the signs and Vzz's axis say little."], "caution": "Some of these results are doubtful; see the notes after them.", "structure": {"cell": {"a": 7.724, "c": 8.97}, "sites": [["Au", "1a", 0, 0, 0], ["Au", "2d", "1/3", "2/3", 0.5], ["Au", "3f", 0.3694, 0, 0], ["Au", "3g", 0.7278, 0, 0.5], ["Au", "6i", 0.3569, 0, 0.33], ["Au", "6i", 0.6828, 0, 0.168], ["Ga", "2e", 0, 0, 0.3045], ["Ga", "4h", "1/3", "2/3", 0.1904]], "relaxed_in": "r²SCAN", "starting_structure": "a measured one from the Crystallography Open Database"}, "values": {"sites": {"Au1": {"isomer_shift_mm_per_s": null, "quadrupole_splitting_mm_per_s": 1.6, "Vzz_1e21_V_per_m2": 15.1, "asymmetry": 0, "Vzz_axis": "along c (towards a neighbouring Ga)"}, "Au2": {"isomer_shift_mm_per_s": null, "quadrupole_splitting_mm_per_s": 1.37, "Vzz_1e21_V_per_m2": 12.9, "asymmetry": 0, "Vzz_axis": "along c (towards a neighbouring Ga)"}, "Au3": {"isomer_shift_mm_per_s": null, "quadrupole_splitting_mm_per_s": 1.4, "Vzz_1e21_V_per_m2": 12.4, "asymmetry": 0.61, "Vzz_axis": "at right angles to c"}, "Au4": {"isomer_shift_mm_per_s": null, "quadrupole_splitting_mm_per_s": 1.33, "Vzz_1e21_V_per_m2": 11.5, "asymmetry": 0.76, "Vzz_axis": "at right angles to c"}, "Au5": {"isomer_shift_mm_per_s": null, "quadrupole_splitting_mm_per_s": -0.52, "Vzz_1e21_V_per_m2": -4.33, "asymmetry": 0.95, "Vzz_axis": "at 78° to its shortest bond (to Ga)"}, "Au6": {"isomer_shift_mm_per_s": null, "quadrupole_splitting_mm_per_s": 0.75, "Vzz_1e21_V_per_m2": 6.97, "asymmetry": 0.34, "Vzz_axis": "at right angles to c"}}}, "ground_state": {"method": "r²SCAN", "program": "dft", "energy_above_hull_meV_per_atom": 27, "magnetic_order": "none"}, "notes_on_the_results": {"notes": ["The parameters are for atoms at rest. Velocities are for the γ ray of 77.3 keV. The splitting has the sign of eQVzz, for the ground level's tabulated quadrupole moment Q of +547 mb (Stone, IAEA, INDC(NDS)-0833, 2021). A site's number counts its element's sites in the structure's order.", "At Au1 the isomer shift comes out as +0.69 mm/s.", "At Au2 the isomer shift comes out as +0.44 mm/s.", "At Au3 the isomer shift comes out as −0.87 mm/s.", "At Au3, a coarser mesh of k-points changes the quadrupole splitting by 0.08 mm/s.", "At Au4 the isomer shift comes out as −0.57 mm/s.", "At Au5 the isomer shift comes out as −0.57 mm/s.", "At Au6 the isomer shift comes out as +0.24 mm/s.", "At Au6, a coarser mesh of k-points changes the quadrupole splitting by 0.09 mm/s.", "By Löwdin's projections in the DFT code, Au1's d orbitals hold 9.70 electrons, and dxy + dx²−y² − (dxz + dyz)/2 − dz² is +0.06, with z along the axis of Vzz; Au2's d orbitals hold 9.72 electrons, and dxy + dx²−y² − (dxz + dyz)/2 − dz² is +0.05, with z along the axis of Vzz; Au3's d orbitals hold 9.73 electrons, and dxy + dx²−y² − (dxz + dyz)/2 − dz² is +0.01, with z along the axis of Vzz. These counts move charge from anions to cations, so they compare only between sites with like neighbours, and to about 0.03 electron. A positive imbalance makes Vzz more positive, but uneven p orbitals, which aren't counted, often outweigh it.", "The isomer shift is against a source in Pt, from the density at the nucleus by a straight line that is fitted to the measured shifts of 12 sites. It misses those by nearly a fifth of their range, so the shift isn't given as a value."]}, "run_times": {"this_property": ["r²SCAN single point with electric field gradients (27 atoms, 294 k-points): 90 s on 4 vCPUs (Intel Xeon).", "r²SCAN single point with electric field gradients on a coarser k-mesh as a check (27 atoms, 135 k-points): 68 s on 4 vCPUs (Intel Xeon).", "r²SCAN single point (27 atoms, 294 k-points): 80 s on 16 vCPUs (AMD EPYC).", "Together these used 32 vCPU-minutes."]}}